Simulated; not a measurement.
{"formula": "NbRhSn", "space_group": "F-43m", "property": "refractive index and optical absorption", "method": {"name": "r²SCAN by independent particles, moved to HSE06's gap, without excitons, local fields, phonons or spin–orbit coupling", "program": "dft", "known_error": "In our tests on 54 crystals with direct gaps over 1.2 eV, it missed the refractive index measured below the gap by 3% on average, while Abbe numbers were about a quarter too high, and absorption near the edge was often only half the measured."}, "notes": ["The onsets share the error of HSE06's gap. In our tests on 13 compounds of Ru, Rh or Os without moments, to which it gave under 2.3 eV, HSE06's gap was always wider than the measured one, by 0.35 eV on average.", "The remaining notes are on the crystal's structure and ground state.", "In an intermetallic compound, boride, carbide or silicide of a transition metal, the gap in r²SCAN can be too wide as well as too narrow."], "caution": "Some of these results are doubtful; see the notes after them.", "values": {"refractive_index_at_long_wavelengths": 4.43, "electronic_permittivity": 19.6, "refractive_index_at_589_nm": 6.33, "abbe_number": null, "onset_of_direct_absorption_at_1_per_μm_eV": 1.55, "onset_above_band_gap_eV": 0.24, "onset_of_direct_absorption_at_10_per_μm_eV": 1.9, "direct_absorption_at_589_nm_per_μm": 20, "efficiency_of_an_ideal_solar_cell_0.5_μm_thick_by_direct_absorption_percent": 25.1}, "structure": {"cell": {"a": 6.165}, "sites": [["Nb", "4a", 0, 0, 0], ["Rh", "4c", 0.25, 0.25, 0.25], ["Sn", "4b", 0.5, 0.5, 0.5]], "relaxed_in": "r²SCAN", "starting_structure": "a calculated one from the Open Quantum Materials Database"}, "ground_state": {"method": "r²SCAN", "program": "dft", "energy_above_hull_meV_per_atom": 0, "magnetic_order": "none"}, "notes_on_the_results": {"notes": ["Every transition is moved up by 0.38 eV, which makes the least direct gap 1.55 eV, as in HSE06. The band gap in HSE06 is 1.31 eV, and without phonons nothing is absorbed between the two.", "The transition across r²SCAN's least direct gap, at X, is allowed: its Kane energy 2|p|²/m is 3.83 eV, as a mean over polarisations. That is summed over the 2 transitions within about 0.03 eV of the lowest.", "Up to 9 eV, the mean ε₂, smoothed, has peaks of 50 at 2.8 eV, 20 at 4.7 eV and 20 at 5.3 eV.", "Light of 589 nm lies above the direct gap, so the index there is the real part of a complex one, which we haven't tested and which can change fast with the wavelength. The index doesn't rise from 656 nm to 486, where it is 5.82 and 5.39, so it has no Abbe number.", "Sunlight (AM1.5G) offers 35.5 mA/cm² above the band gap of 1.31 eV, of which a film 500 nm thick on a mirror, with no reflection at its front, absorbs 27.0 by direct transitions. With only the radiative loss of a perfect absorber with that gap, a film's efficiency would be 25.1%.", "Spin–orbit coupling, which is left out, narrows the least direct gap by 0.10 eV, and may move the onsets by as much.", "The remaining notes are on the crystal's structure and ground state.", "Learned potentials relaxed some other structures of this formula and put them higher, and DFT didn't calculate them, so one may still be lower."]}, "run_times": {"this_property": ["HSE06 single point with band energies (3 atoms, 6×6×6 k-mesh, bands at 1 k-point): 10 s on 16 vCPUs (AMD EPYC).", "r²SCAN single point with independent-particle optics, 2 runs (3 atoms, 7×7×7 k-mesh): 5 s (1 k-point for the optics, 16 empty bands) and 12 s (23 empty bands) on 4 vCPUs (AMD EPYC).", "Together these used 3.8 vCPU-minutes."]}}